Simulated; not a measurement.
{"formula": "LaPdSn", "space_group": "Pnma", "property": "Mössbauer parameters", "of": {"nucleus": "119Sn"}, "method": {"name": "r²SCAN", "program": "dft", "known_error": "In our tests its isomer shifts missed 27 measured ones by 0.12 mm/s on average, and its splittings were typically a quarter off, and too large for tin(II)."}, "notes": ["The parameters are for atoms at rest. Velocities are for the γ ray of 23.87 keV. The splitting has the sign of eQVzz, for the excited level's tabulated quadrupole moment Q of −132 mb (Stone, IAEA, INDC(NDS)-0833, 2021).", "The isomer shift is against CaSnO₃ or SnO₂, from the density at the nucleus by a straight line that is fitted to the measured shifts of 27 sites. How well it ranks similar crystals hasn't been tested.", "Spin–orbit coupling is left out, which can move the gradients at and beside Sn. In our tests it moved some heavy elements' by next to nothing, and Bi's in Bi₂Se₃ by over half.", "The remaining notes are on the crystal's structure and ground state.", "A real form can lie above another if it is made at high pressure or temperature. DFT can also misrank two forms, as r²SCAN puts rutile above anatase, and hcp Co above bcc."], "values": {"sites": {"Sn": {"isomer_shift_mm_per_s": 1.81, "quadrupole_splitting_mm_per_s": -0.73, "Vzz_1e21_V_per_m2": 8.74, "asymmetry": 0.13, "Vzz_axis": "at 83° to its shortest bond (to Pd)"}}}, "structure": {"cell": {"a": 7.71, "b": 4.776, "c": 8.008}, "sites": [["La", "4c", 0.0157, 0.25, 0.2013], ["Pd", "4c", 0.3026, 0.25, 0.9159], ["Sn", "4c", 0.1861, 0.25, 0.5879]], "relaxed_in": "r²SCAN", "starting_structure": "a calculated one from the Materials Project"}, "ground_state": {"method": "r²SCAN", "program": "dft", "energy_above_hull_meV_per_atom": 14, "magnetic_order": "none"}, "notes_on_the_results": {"notes": ["By Löwdin's projections, Sn's valence shell holds 1.37 s and 3.01 p electrons, of which the p orbital along the axis of Vzz holds 0.96 electrons, and the two across it 1.03 each on average. These counts move charge from anions to cations, so they compare only between sites with like neighbours, and to about 0.03 electron. In our tests an imbalance of under 0.2 electron followed the gradient poorly. In a few test crystals an s electron was worth about +3.6 mm/s of shift, and a p electron −0.4.", "The remaining notes are on the crystal's structure and ground state.", "The crystal lies 14 meV per atom above another structure of this formula, one from the Materials Project in space group P-62m."]}, "run_times": {"this_property": ["r²SCAN single point with electric field gradients, 2 runs (12 atoms): 11 s (300 k-points) and 15 s (648 k-points) on 16 vCPUs (AMD EPYC).", "r²SCAN single point (12 atoms, 300 k-points): 18 s on 16 vCPUs (AMD EPYC).", "Together these used 12 vCPU-minutes."]}}